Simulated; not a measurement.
{"reaction": "SiF3(NHtBu) → SiF3(NH2) + Me2C=CH2", "what": "Loss of an alkene from NHtBu in (tert-butylamino)trifluorosilane, in the gas", "ligands": {"NHtBu": "tert-butylamido", "NH2": "amido"}, "about": "Each species is calculated as one uncharged molecule in vacuum, in its lowest form found, whatever its form in a real solid, liquid or vapour. Molecules are chosen to fill series, and some have never been made.", "series": ["Loss of an alkene from X in SiF3X, in the gas", "Loss of an alkene from NHtBu in Si(NHtBu)Z3, in the gas"], "method": {"program": "The DFT code, in Gaussian basis sets, with all electrons and scalar relativity (X2C).", "structures": "Shapes, conformers and spins were searched with the learned potential OrbMol-v2. The lowest few of each spin were then relaxed in PBE0-D3(BJ), which also gave the harmonic vibrations. That used x2c-TZVPPall on C and H, and the energies' basis on other atoms.", "energies": "Single points on those structures, each with a search for lower electronic states, in x2c-TZVPPall (quadruple zeta from K on) with added diffuse functions, and with no counterpoise correction. Open shells are unrestricted, and so is a singlet where that lowers it. Each species has the spin that is lowest in ωB97M-V, which is the main method. ωB97M(2) is a double hybrid.", "CCSD(T)": "On restricted Hartree–Fock orbitals, in x2c-TZVPPall, plus MP2's change on going to x2c-QZVPPall with added diffuse functions. Hf to Hg instead have cc-pwCVTZ-PP and cc-pwCVQZ-PP, with core potentials. The valence is correlated, with any shells just under it, and the rest is frozen. It isn't extrapolated to a complete basis.", "thermal_terms": "An ideal gas at 1 bar, of rigid rotors with PBE0-D3(BJ)'s unscaled harmonic vibrations. The entropy of modes under about 100 cm⁻¹ is damped by Grimme's formula. Only one conformer counts, so entropies and free energies of floppy molecules are rough. All the methods share these terms, and the spin–orbit shift.", "charges_and_bond_orders": "Intrinsic charges and spin populations come from the DFT code's own form of intrinsic atomic orbitals, and bond orders are Wiberg–Mayer indices in similar orbitals.", "spin_orbit_coupling": "Only degenerate radicals' first-order lowering is counted, from their PBE0 orbitals, or for a free atom from the DFT code's built-in PBE atom."}, "check_against_measurements": "This kind of step is unchecked, as the check had no such case. On 16 measured enthalpies of reductive elimination (of H2, CH4, SiH4 or a halogen, mostly from groups 13 and 14), ωB97M-V is off by a mean of 11 kJ/mol (3.7%), and passes the marks that were set beforehand.", "check_of_the_search": "Of 139 random reactions that were searched again, with 2.5 times the effort and other random starts, 0 of 263 species and 2 of 32 saddles came out over 4 kJ/mol lower. The largest fall in a barrier was 41 kJ/mol (13%). The reaction enthalpies moved by a mean of 0.1 kJ/mol (0.04%). That leaves out 1 whose repeat hadn't ended.", "products_less_reactants": {"enthalpy_at_298_K_kJ_per_mol": {"ωB97M-V": 66.3, "PBE0-D3(BJ)": 71.8, "r²SCAN-D4": 65.3, "ωB97M(2)": 68.0, "CCSD(T)": 64.0}, "agreement": "The 5 values agree on its sign. They span 8 kJ/mol, or 12% of ωB97M-V's.", "its_parts_kJ_per_mol": {"ωB97M-V electronic energy": 76.9, "spin–orbit shift": 0.0, "PBE0-D3(BJ) zero-point energy": -13.8, "heating to 298 K": 3.3}, "PBE0-D3(BJ)_entropy_at_298_K_J_per_mol_K": 185, "ωB97M-V_Gibbs_energy_at_1_bar_kJ_per_mol": {"298 K": 11, "500 K": -28, "700 K": -67}, "D3(BJ)_dispersion's_part_of_PBE0's_value_kJ_per_mol": 15.6}, "barrier": {"path": "One step, in the reactant's spin, in which a hydrogen moves from the alkyl group's second carbon to the ligand's donor atom, whose bond to that group breaks. No other mechanism was searched, and one may be faster.", "search": "It's the lowest found in 16 tries with the learned potential OrbMol-v2, refined in PBE0-D3(BJ). Only the potential's own saddle, which lies close by, was followed downhill to both sides.", "check_against_measurements": "This kind of step is unchecked, as the check had no such case. A check on 9 measured activation energies (of β-hydride elimination from alkyls of B, Al and Ga, and of the decay of SiH4, Si2H6 and GeH4) missed its marks, as only 5 gave a saddle in PBE0. With ωB97M-V added for such saddles, 9 of the same cases give one, and ωB97M-V is off by a mean of 10 kJ/mol (6.3%), and most on Si2H6, whose saddle lies under its products. Its changes between like molecules are 83% off, and too few are clear for a verdict.", "from_the_separate_reactants_to_the_saddle_without_tunnelling": {"enthalpy_at_298_K_kJ_per_mol": {"ωB97M-V": 279.3, "PBE0-D3(BJ)": 268.7, "r²SCAN-D4": 250.4, "ωB97M(2)": 285.5, "CCSD(T)": 289.3}, "agreement": "The 5 values agree on its sign. They span 39 kJ/mol, or 14% of ωB97M-V's.", "its_parts_kJ_per_mol": {"ωB97M-V electronic energy": 300.5, "spin–orbit shift": 0.0, "PBE0-D3(BJ) zero-point energy": -22.4, "heating to 298 K": 1.2}, "PBE0-D3(BJ)_entropy_at_298_K_J_per_mol_K": 9, "ωB97M-V_Gibbs_energy_at_1_bar_kJ_per_mol": {"298 K": 277, "500 K": 275, "700 K": 274}, "D3(BJ)_dispersion's_part_of_PBE0's_value_kJ_per_mol": 0.1}, "saddle_in_PBE0-D3(BJ)": {"imaginary_wavenumber_cm⁻¹": 1376, "breaking": [{"bond": "C–H", "length_Å": 1.232, "order": 0.55}, {"bond": "N–C", "length_Å": 2.353, "order": 0.27}], "forming": [{"bond": "N–H", "length_Å": 1.569, "order": 0.24}], "moving_hydrogen's_intrinsic_charge_e": 0.3, "centre's_intrinsic_charge_e": 1.92, "atoms_Å": "Si 0.000 0.000 0.000; F 1.126 0.575 -0.971; F -1.164 1.085 -0.078; F -0.554 -1.284 -0.751; C 2.118 1.302 3.465; C 0.818 1.738 2.910; C 0.820 2.776 1.859; C -0.387 1.375 3.559; N 0.457 -0.173 1.585; H 2.431 2.074 4.181; H 2.885 1.219 2.699; H 2.028 0.367 4.015; H 1.629 2.643 1.143; H -0.135 2.834 1.341; H 0.975 3.735 2.373; H -0.305 0.963 4.560; H -0.381 0.433 2.765; H -1.261 1.987 3.365; H 1.066 -0.957 1.785"}}, "rates": {"method": "Transition-state theory for this one path, with no tunnelling or recrossing. It's capped where the step or its reverse would outrun the collisions of hard spheres 5 Å across. It's the forward rate alone, in the high-pressure limit, so a small molecule at a reactor's pressure can be far slower, and a surface far faster. The rates aren't checked against measurements, and an error of 10 kJ/mol changes one 8-fold at 300 °C. The methods share their entropies, whose error can be tenfold too, and isn't in the spread.", "200 °C": {"log10_of_the_rate_per_s": {"ωB97M-V": -17.4, "PBE0-D3(BJ)": -16.3, "r²SCAN-D4": -14.2, "ωB97M(2)": -18.1, "CCSD(T)": -18.5}, "spread_across_methods_in_powers_of_ten": 4.3, "in_ωB97M-V": {"set_by": "the saddle", "ΔH_kJ_per_mol": 280, "log10_of_the_prefactor_of_exp(−ΔH/RT)_per_s": 13.5}}, "300 °C": {"log10_of_the_rate_per_s": {"ωB97M-V": -12.0, "PBE0-D3(BJ)": -11.0, "r²SCAN-D4": -9.3, "ωB97M(2)": -12.5, "CCSD(T)": -12.9}, "spread_across_methods_in_powers_of_ten": 3.5, "in_ωB97M-V": {"set_by": "the saddle", "ΔH_kJ_per_mol": 280, "log10_of_the_prefactor_of_exp(−ΔH/RT)_per_s": 13.6}}, "400 °C": {"log10_of_the_rate_per_s": {"ωB97M-V": -8.1, "PBE0-D3(BJ)": -7.3, "r²SCAN-D4": -5.9, "ωB97M(2)": -8.6, "CCSD(T)": -8.9}, "spread_across_methods_in_powers_of_ten": 3.0, "in_ωB97M-V": {"set_by": "the saddle", "ΔH_kJ_per_mol": 281, "log10_of_the_prefactor_of_exp(−ΔH/RT)_per_s": 13.7}}}, "species": [{"species": "SiF3(NHtBu)", "name": "(tert-butylamino)trifluorosilane", "formula": "C4H10F3NSi", "spin": "singlet", "starts_relaxed": {"by the learned potential": 24, "by DFT, until clearly higher": 1}, "in_PBE0-D3(BJ)": {"bonds_to_the_centre": [{"ligand": "F", "count": 3, "distances_Å": {"Si–F": 1.578}, "bond_order": 0.67, "relaxed_force_constant_N_per_m": 564, "ligand's_intrinsic_charge_e": -0.55}, {"ligand": "NHtBu", "count": 1, "distances_Å": {"Si–N": 1.67}, "bond_order": 0.92, "relaxed_force_constant_N_per_m": 521, "ligand's_intrinsic_charge_e": -0.32}], "angles_degrees": {"F–Si–F": [104, 108], "F–Si–N": [108, 114, 115]}, "centre's_charge_e": {"intrinsic": 1.98, "Bader": 3.29}, "dipole_moment_D": 3.24, "highest_filled_level_eV": -7.69, "orbital_gap_eV": 7.28, "zero_point_energy_kJ_per_mol": 390.0, "entropy_at_298_K_J_per_mol_K": 430, "strongest_harmonic_infrared_bands_[cm⁻¹,km/mol]": [[953, 175], [974, 176], [1086, 138], [1269, 106], [1413, 106]], "atoms_Å": "Si 0.000 0.000 0.000; F -1.273 0.839 -0.408; F -0.547 -1.063 1.035; F 0.492 -0.782 -1.279; C 2.214 0.983 2.811; C 1.395 1.734 1.766; C 2.083 3.045 1.404; C 0.001 2.019 2.309; N 1.280 0.920 0.552; H 2.332 1.579 3.718; H 3.211 0.754 2.427; H 1.727 0.043 3.075; H 3.077 2.858 0.990; H 1.500 3.591 0.661; H 2.203 3.676 2.287; H 0.071 2.626 3.211; H -0.518 1.095 2.578; H -0.603 2.560 1.579; H 2.157 0.788 0.072"}}, {"species": "SiF3(NH2)", "name": "aminotrifluorosilane", "formula": "H2F3NSi", "spin": "singlet", "starts_relaxed": {"by the learned potential": 24, "by DFT, until clearly higher": 3}, "in_PBE0-D3(BJ)": {"bonds_to_the_centre": [{"ligand": "F", "count": 3, "distances_Å": {"Si–F": 1.574}, "bond_order": 0.68, "relaxed_force_constant_N_per_m": 586, "ligand's_intrinsic_charge_e": -0.55}, {"ligand": "NH2", "count": 1, "distances_Å": {"Si–N": 1.672}, "bond_order": 0.91, "relaxed_force_constant_N_per_m": 495, "ligand's_intrinsic_charge_e": -0.35}], "angles_degrees": {"F–Si–F": [106, 110], "F–Si–N": [109, 110, 116]}, "centre's_charge_e": {"intrinsic": 2.01, "Bader": 3.3}, "dipole_moment_D": 2.81, "highest_filled_level_eV": -8.71, "orbital_gap_eV": 8.16, "zero_point_energy_kJ_per_mol": 92.9, "entropy_at_298_K_J_per_mol_K": 325, "strongest_harmonic_infrared_bands_[cm⁻¹,km/mol]": [[292, 160], [962, 208], [999, 237], [1010, 240], [1577, 78]], "atoms_Å": "Si 0.000 0.000 0.000; F 0.395 -1.449 -0.470; F -0.399 0.886 -1.238; F 1.322 0.638 0.579; N -1.290 -0.088 1.060; H -1.357 -0.803 1.763; H -1.872 0.706 1.259"}}, {"species": "Me2C=CH2", "name": "isobutene", "formula": "C4H8", "smiles": "C=C(C)C", "spin": "singlet"}], "run_times": ["search over shapes, conformers and spins, with the learned potential OrbMol-v2, 3 runs (7 to 19 atoms): 18 to 29 s each on 4 vCPUs (AMD EPYC, Intel Xeon).", "PBE0-D3(BJ) relaxations and vibrations, in the DFT code (19 atoms): 139 s on 8 vCPUs (AMD EPYC).", "single points in four functionals, with PBE0's charges and bond orders, in the DFT code, 2 runs (19 atoms): 96 to 157 s each on 8 vCPUs (AMD EPYC, Intel Xeon).", "PBE0-D3(BJ) relaxations and vibrations, in the DFT code, 2 runs (7 to 12 atoms): 16 to 51 s each on 4 vCPUs (AMD EPYC).", "single points in four functionals, with PBE0's charges and bond orders, in the DFT code, 2 runs (7 to 12 atoms): 27 to 53 s each on 4 vCPUs (AMD EPYC).", "CCSD(T) in a triple-zeta basis, and MP2 in a quadruple-zeta one, in the DFT code, 2 runs (19 atoms): 441 to 526 s each on 16 vCPUs (AMD EPYC).", "CCSD(T) in a triple-zeta basis, and MP2 in a quadruple-zeta one, in the DFT code, 2 runs (7 to 12 atoms): 13 to 16 s each on 8 vCPUs (AMD EPYC).", "search for the saddle point, with the learned potential OrbMol-v2 (19 atoms): 241 s on 4 vCPUs (AMD EPYC).", "PBE0-D3(BJ) saddle search and vibrations, in the DFT code (19 atoms): 116 s on 8 vCPUs (AMD EPYC)."]}